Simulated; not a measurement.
{"material": "Pm-3m NiAl(110) on Pnma NiSi(001)", "family": "joints between two conductors", "design": {"substrate": "NiSi", "film": "NiAl", "fit": 1}, "method": "One abrupt interface between two stoichiometric slabs in vacuum, at 0 K, with the film strained to the substrate. Indices are on the axes of each space group's standard setting. Each crystal was relaxed beforehand in r²SCAN+rVV10 in VASP. The learned potential PET-MAD ranked its faces and endings, and with D3 chose the arrangement, and but for magnetic metals and some other magnets set the film's thinning and inner displacements and each slab's far face, which DFT holds as they are. r²SCAN+rVV10 in our DFT code (PAW, 480 eV, dipole correction) relaxed up to 6 Å on each side of the interface, and the same atoms of each slab alone, for up to three pairs of endings. The values are those of the pair with the highest work of separation less the cost of its two cuts, which is the potential's less what the bare slabs gain in DFT.", "check_against_measurements": {"summary": "The works were compared with published values for 30 pairs. The 6 pairs of solid elements, whose values rest on estimated surface energies, were 0.27 J/m² off (root mean square), but the 24 of a metal on a carbide, nitride or boride, mostly measured as liquid drops and then raised by 28% (the median by which the solid metals' calculated surface energies exceed their liquids' measured surface tensions), were 1.3 J/m² too high on average, and their differences hardly beat predicting none (1.15 against 1.26 J/m²). The work functions of 41 faces, nearly all of elements, were 0.31 eV off, and 0.11 eV too low on average. Works between other compounds, and the distance, are unchecked. About a fifth of the library was added after this comparison: most of its magnets, ordered alloys and semimetals, every crystal of over 24 atoms, and those with Pr, Nd or a noble gas.", "properties": {"work of separation": {"bar": "missed, with an error in a change of 1.18 J/m², against a bar of 0.45 and 1.44 for predicting no change", "least_change_taken_as_resolved": "1.45 J/m²"}, "contact potential": {"bar": "missed, with an error in a change of 0.41 eV, against a bar of 0.30 and 0.82 for predicting no change", "least_change_taken_as_resolved": "0.45 eV"}}}, "warnings": ["Nothing tests how far the two crystals would react in time, or whether this interface could be grown. Other faces, endings or oxygen contents can give very different values."], "substrate": {"formula": "NiSi", "space_group": "Pnma", "lattice_lengths_A": [5.109, 3.329, 5.567], "face": "(001)", "cells_in_the_ending": 1, "outer_planes_before_relaxing": "Si, Ni at 0.6 Å, Ni at 1.3 Å, Si at 1.9 Å", "on_the_relaxed_bare_face": "each element's outermost atom lies at a depth of 0.0 Å for Si and 0.7 Å for Ni", "bare_work_function_eV": 4.59}, "film": {"formula": "NiAl", "space_group": "Pm-3m", "lattice_lengths_A": [2.857, 2.857, 2.857], "face": "(110)", "cells_in_the_ending": 1, "outer_planes_before_relaxing": "NiAl, NiAl at 2.0 Å", "on_the_relaxed_bare_face": "each element's outermost atom lies at a depth of 0.0 Å for Al and 0.2 Å for Ni", "note": "The lattice lengths are the unstrained crystal's, and the bare levels the strained film's.", "bare_work_function_eV": 4.84}, "fit": "3 cells of NiAl(110) on 2 of NiSi(001), with [1-11] along [100], in 34.0 Å² and 76 atoms; the film is strained by +3.2% and −4.9% in the plane and +1.0% along its normal", "values": {"work_of_separation_J_per_m2": 3.01, "shortest_distance_across_A": 2.27, "contact_potential_eV": 0.25}, "standard_errors": {}, "definitions": {"work_of_separation_J_per_m2": "The energy to part the interface into two relaxed slabs, with the film still strained.", "shortest_distance_across_A": "The shortest distance between an atom of the substrate and one of the film.", "contact_potential_eV": "The film's work function less the substrate's, on the bare faces that join."}, "search": ["the learned potential PET-MAD, with D3's dispersion, relaxed 32 placings, and has a work of separation of 3.18 J/m² for this one", "NiSi ends, before relaxing and in one cell of its face, in Si, Ni at 0.6 Å, Ni at 1.3 Å, Si at 1.9 Å", "NiAl ends, before relaxing and in one cell of its face, in NiAl, NiAl at 2.0 Å"], "other_endings": [], "bonding": "shortest distance across 2.27 Å (Ni–Si, the film's atom first); contacts within 1.17 times their covalent radii and 0.7 Å of both atoms' shortest: Ni–Si 11.8 per nm² at 2.27–2.42 Å, Al–Si 5.9 per nm² at 2.45–2.52 Å, Al–Ni 5.9 per nm² at 2.48–2.61 Å, Ni–Ni 8.8 per nm² at 2.65–2.74 Å", "structure": {"cell_A": [[0.0, 5.109, 0.0], [-6.657, 0.0, 0.0], [0.0, 0.0, 38.4]], "symbols": "Si Ni Ni Si Si Ni Ni Si Si Ni Ni Si Si Ni Ni Si Si Ni Ni Si Si Ni Ni Si Si Ni Ni Si Si Ni Ni Si Si Ni Ni Si Si Ni Ni Si Ni Al Ni Al Ni Al Ni Al Ni Al Ni Al Ni Al Ni Al Ni Al Ni Al Ni Al Ni Al Ni Al Ni Al Ni Al Ni Al Ni Al Ni Al", "substrate_atoms": 40, "positions_from_the_learned_potential_A": [[-0.83, 0.94, 6.92], [-2.5, 2.42, 7.34], [-2.5, 5.02, 8.0], [-0.83, 3.46, 8.48], [-2.5, 1.61, 9.49], [-0.83, 0.02, 10.05], [-0.83, 2.6, 10.71], [-2.5, 4.19, 11.31], [-0.83, 0.91, 12.22], [-2.5, 2.51, 12.81], [-2.5, 5.07, 13.49], [-0.83, 3.47, 14.08], [-2.48, 1.63, 14.98], [-0.84, 0.02, 15.64], [-0.85, 2.56, 16.25], [-2.5, 4.18, 16.91], [-0.83, 0.8, 17.85], [-2.24, 2.49, 18.44], [-2.79, 5.05, 19.12], [-0.84, 4.02, 19.48], [-4.16, 0.94, 6.92], [-5.83, 2.42, 7.34], [-5.82, 5.02, 8.0], [-4.16, 3.46, 8.48], [-5.82, 1.61, 9.49], [-4.16, 0.02, 10.05], [-4.16, 2.6, 10.71], [-5.82, 4.19, 11.31], [-4.16, 0.91, 12.22], [-5.82, 2.51, 12.81], [-5.82, 5.07, 13.49], [-4.16, 3.47, 14.08], [-5.84, 1.63, 15.0], [-4.15, 0.05, 15.6], [-4.15, 2.62, 16.24], [-5.83, 4.14, 16.84], [-4.15, 1.02, 17.75], [-6.09, 2.47, 18.4], [-5.51, 4.97, 19.04], [-4.18, 3.09, 19.31], [-0.47, 1.65, 31.33], [-2.68, 0.8, 31.48], [-1.58, 5.05, 29.34], [-1.58, 2.5, 29.38], [-0.47, 1.65, 27.35], [-2.69, 0.8, 27.34], [-1.58, 5.04, 25.34], [-1.57, 2.49, 25.32], [-0.47, 1.59, 23.27], [-2.71, 0.82, 23.32], [-1.58, 5.01, 21.42], [-1.62, 2.4, 21.25], [-2.68, 3.35, 31.33], [-4.9, 2.5, 31.48], [-3.8, 1.65, 29.34], [-3.8, 4.2, 29.38], [-2.69, 3.35, 27.35], [-4.91, 2.5, 27.34], [-3.8, 1.67, 25.3], [-3.8, 4.21, 25.32], [-2.68, 3.35, 23.3], [-4.91, 2.5, 23.22], [-3.83, 1.68, 21.12], [-3.8, 4.32, 21.38], [-4.9, 5.06, 31.33], [-0.47, 4.21, 31.48], [-6.02, 3.35, 29.34], [-6.02, 0.8, 29.38], [-4.91, 5.05, 27.35], [-0.47, 4.2, 27.34], [-6.01, 3.34, 25.3], [-6.02, 0.8, 25.33], [-4.93, 5.08, 23.33], [-0.44, 4.15, 23.28], [-5.98, 3.3, 21.04], [-6.06, 0.81, 21.22]], "relaxed_positions_A": [[-0.83, 0.94, 6.92], [-2.5, 2.42, 7.34], [-2.5, 5.02, 8.0], [-0.83, 3.46, 8.48], [-2.5, 1.61, 9.49], [-0.83, 0.02, 10.05], [-0.83, 2.6, 10.71], [-2.5, 4.19, 11.31], [-0.83, 0.91, 12.22], [-2.5, 2.51, 12.81], [-2.5, 5.07, 13.49], [-0.83, 3.47, 14.08], [-2.48, 1.62, 15.0], [-0.84, 0.02, 15.65], [-0.84, 2.56, 16.26], [-2.51, 4.18, 16.93], [-0.85, 0.79, 17.89], [-2.26, 2.51, 18.45], [-2.8, 5.01, 19.13], [-0.85, 4.03, 19.57], [-4.16, 0.94, 6.92], [-5.83, 2.42, 7.34], [-5.82, 5.02, 8.0], [-4.16, 3.46, 8.48], [-5.82, 1.61, 9.49], [-4.16, 0.02, 10.05], [-4.16, 2.6, 10.71], [-5.82, 4.19, 11.31], [-4.16, 0.91, 12.22], [-5.82, 2.51, 12.81], [-5.82, 5.07, 13.49], [-4.16, 3.47, 14.08], [-5.84, 1.63, 15.01], [-4.16, 0.04, 15.61], [-4.14, 2.6, 16.24], [-5.82, 4.13, 16.88], [-4.16, 1.03, 17.77], [-6.1, 2.47, 18.45], [-5.52, 4.94, 19.04], [-4.19, 3.03, 19.44], [-0.47, 1.67, 31.44], [-2.69, 0.82, 31.59], [-1.58, 5.08, 29.45], [-1.58, 2.52, 29.5], [-0.47, 1.67, 27.46], [-2.69, 0.82, 27.45], [-1.58, 5.05, 25.43], [-1.57, 2.51, 25.41], [-0.46, 1.61, 23.34], [-2.69, 0.84, 23.43], [-1.58, 5.04, 21.49], [-1.62, 2.41, 21.35], [-2.69, 3.37, 31.44], [-4.91, 2.52, 31.59], [-3.8, 1.67, 29.45], [-3.8, 4.22, 29.5], [-2.69, 3.37, 27.46], [-4.91, 2.52, 27.45], [-3.8, 1.71, 25.4], [-3.8, 4.24, 25.41], [-2.67, 3.37, 23.38], [-4.92, 2.56, 23.33], [-3.85, 1.73, 21.32], [-3.8, 4.36, 21.45], [-4.91, 5.08, 31.44], [-0.47, 4.23, 31.59], [-6.02, 3.37, 29.45], [-6.02, 0.82, 29.5], [-4.91, 5.07, 27.46], [-0.47, 4.22, 27.45], [-6.02, 3.37, 25.4], [-6.02, 0.82, 25.42], [-4.92, 5.16, 23.4], [-0.43, 4.18, 23.37], [-5.97, 3.29, 21.06], [-6.05, 0.8, 21.27]], "largest_force_eV_per_A": 0.033}, "run_times": ["structure search with the learned potential PET-MAD and D3 (76 atoms): 135 s on 16 vCPUs (AMD EPYC).", "r²SCAN+rVV10 relaxation of a slab in our DFT code, 3 runs (36 to 76 atoms): 75 to 212 s each on 16 vCPUs (AMD EPYC, Intel Xeon).", "r²SCAN+rVV10 single point of a slab in our DFT code, 3 runs (36 to 76 atoms): 31 to 200 s each on 16 vCPUs (AMD EPYC, Intel Xeon)."]}